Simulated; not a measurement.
{"formula": "AcCuOS", "space_group": "P4/nmm", "property": "band gap", "method": {"name": "HSE06, without phonons or spin–orbit coupling, but for the values that name the coupling", "program": "dft", "known_error": "In our tests on 80 compounds of Cu or Ag, HSE06 missed the measured gap by 0.35 eV on average, and was usually too narrow."}, "notes": ["The change that spin–orbit coupling makes to the gap is from HSE06 made self-consistent with it."], "structure": {"origin_choice": 2, "cell": {"a": 4.085, "c": 8.706}, "sites": [["Cu", "2a", 0.75, 0.25, 0], ["Ac", "2c", 0.25, 0.25, 0.3462], ["O", "2b", 0.75, 0.25, 0.5], ["S", "2c", 0.25, 0.25, 0.8508]], "relaxed_in": "r²SCAN", "starting_structure": "a calculated one from the Alexandria database"}, "values": {"band_gap_eV": 2.82, "gap_type": "direct", "valence_top_at": "Γ", "conduction_bottom_at": "Γ", "least_direct_gap_eV": 2.82, "band_gap_with_spin_orbit_eV": 2.78, "least_direct_gap_with_spin_orbit_eV": 2.78}, "ground_state": {"method": "r²SCAN", "program": "dft", "energy_above_hull_meV_per_atom": 0, "band_gap_eV": 1.96, "band_gap_with_spin_orbit_eV": 1.96, "magnetic_order": "none"}, "run_times": {"this_property": ["HSE06 single point, 2 runs (8 atoms): 16 s (32 k-points) and 28 s (64 k-points) on 16 vCPUs (Intel Xeon).", "HSE06+SOC single point (8 atoms, 32 k-points): 5.5 min on 16 vCPUs (AMD EPYC).", "Together these used 1.7 vCPU-hours."]}}